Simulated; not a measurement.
{"property": "capture of carriers at a defect's level", "host": "diamond", "formula": "C", "space_group": "Fd-3m", "defect": "O on a site of C next to a vacancy of C", "symbol": "O_C–v_C", "level": "(+2/+1)", "series": ["Capture at the levels of O_C–v_C in diamond", "Capture at the (+2/+1) level of O_C in diamond, alone and with a neighbouring defect", "Capture at the (+2/+1) level of v_C in diamond, alone and with a neighbouring defect"], "method": "Every value is calculated by DFT, and not measured, in our plane-wave PAW DFT code. Each is under its method's name: the screened hybrid HSE06; DD-r²SCAN, which is r²SCAN with a share of 1/ε∞ = 0.173 of unscreened exact exchange; the middle-range hybrid HISS; or plain r²SCAN, whose gap is too narrow. The cell has 216 sites, on r²SCAN's lattice, with a shifted 2×2×2 k-mesh and smooth cutoffs centred on 510 eV (HSE06 and HISS) and 540 eV (DD-r²SCAN and r²SCAN). Each charge's start came from a search of many sites, shapes and spins in r²SCAN and HSE06, on an earlier build. HSE06 relaxed those starts. To find two states that a downhill path joins, one charge's structure is then given the other charge and relaxed. Each method relaxed both states at those spins, and followed each along the line through the minima, with closed shells kept unpolarised. Lower electronic states were searched for at both minima's structures, and not at the other points. The points take a looser SCF tolerance than the default, which moved a test's energy by under 0.2 meV. Where the carrier leaves its orbital on the defect, the difference of the two curves is extended as a straight line. Levels have Kumagai and Oba's correction (Phys. Rev. B 89, 195205), and count from that method's own band edges. Cross-sections follow Alkauskas, Yan and Van de Walle (Phys. Rev. B 90, 075202), on each method's anharmonic curves. All take HSE06's electron–phonon coupling with the bands within 26 meV of the edge, uncorrected for the cell's charge, and a point charge's Sommerfeld factor at HSE06's harmonic mean mass. That analysis is by our own code. There is no spin–orbit coupling, dispersion term, vibrational entropy or narrowing of the gap by vibrations.", "lab_check": {"result": "This kind missed most of the marks that were set before it was compared with measurements. Only its levels passed. The figures are HSE06's, mostly for Si, Ge and GaN, and no gate oxide or silicon nitride was checked.", "levels": "Passed in HSE06 and DD-r²SCAN, and missed in the other two. 55 of 57 were found, and missed by 0.13 eV on average (10% of the gap), and by up to 0.67. DD-r²SCAN's missed by 0.13, HISS's by 0.18 and r²SCAN's by 0.28. Differences within a host missed by 0.14 eV, which is 90% of their mean size, though those over 0.2 eV had the right sign in 93% of pairs. The only three in oxides (Ga₂O₃ and ZnO) were all about 0.4 eV too shallow (34 to 71% of their depth). HSE06's gaps of GaN and AlN are 8% too narrow, and the other hybrids' 5 to 16% too wide. Oxides' gaps may be further off.", "relaxation_energies": "Missed. 20 were too large by 0.17 eV on average (53% of the measured mean), as an offset and not a factor, and the other hybrids' were larger still. In GaN about 0.07 eV of that comes from how the measured ones are defined. Changes within a host were good to 28%, and those over 0.1 eV had the right sign in 96% of pairs. Ten phonon energies were 37% too low, largely as they leave out the ions beyond the cell.", "light": "Missed. All 16 energies were too low, by 0.45 eV on average (17%; DD-r²SCAN's missed by 12% and HISS's by 11%) and by up to 1.3 in ZnO, though changes over 0.2 eV within a host all had the right sign. Ten widths in GaN were within 11% on average, but their order was unreliable.", "cross_sections": "Missed badly. 30 of 44 got a value. The 16 that release under three times their relaxation energy were off by a median factor of 10, and by up to 10⁵. The other 14 were off by a median factor of about 6,000, and by up to 10¹⁰ or more, nearly all too low, as were all 7 at attractive centres.", "barriers": "Missed. The cross-sections' own had a value for only 11, which missed by 0.02 eV on average, or as much as their size. Of the 16 classical barriers on the curves, 8 were under 0.1 eV, and the rest were 0.12 to 2.3 eV. So a high barrier or a small cross-section here doesn't show that the real capture is slow."}, "known_error": "A random sample, of 69 levels of 25 defects, was repeated in HSE06 in a cell about twice as large, at one k-point. In gaps over 2 eV the levels moved by 0.3% of the gap on average, the relaxation energies by 1.5% of their mean and the barriers by 5% of theirs. In narrower gaps those were 1.3%, 7% and 27%, the last mostly in a few cases. Cross-sections typically moved under twofold, but at worst by over 10⁵ (in Ge). By the later, fuller set of those repeats, about one in nine distances between the minima, and one in seven Huang–Rhys factors, moved by 10% or more. Searching 26 crossings in all coordinates changed their barriers by about 20% of their mean, and lowered 5 by over 0.1 eV. In a small cell, VASP's HSE06 repeated 172 sums of the two relaxation energies to 0.3% of their mean in the wider gaps, and to 0.5% in the narrower. In one more it ended in another electronic state, and was 55% higher. A barrier that rests on an extended curve is rough. Searching 61 defects again, with three times the random moves, found a lower state at 7 of their 183 stable charges (4%).", "definitions": "Q is the mass-weighted distance along the straight line from the higher charge's minimum (x = 0) to the lower's (x = 1). A charge's relaxation energy is its energy at the other's structure above its own minimum. Its phonon energy is from the cell's curvature along Q about that minimum, and its Huang–Rhys factor counts the phonons in its relaxation. A barrier on the curves is the least classical energy at which the two states meet, with the carrier at its band's edge. Tunnelling or a crossing off the line can make a real activation energy far lower, and a repulsive centre's field adds to it. Marcus's is (released − λ)²/4λ, for the mean relaxation energy λ, where the two are within twofold. A capture is inverted if it releases more than the final charge's relaxation energy. Light's energies are vertical ones, between the level and that band's edge. They're given where they lie in the gap and both charges keep the carrier on the defect, and don't show that it glows. A width is at half height, for a Gaussian. It takes one vibration along the line for all those in the cell, and so is narrower than they would give wherever soft and stiff ones both take part. A cross-section is for direct capture by many phonons alone, into one final structure, and is the coefficient over √(3kT/m), with the density-of-states mass. It leaves out capture through excited or hydrogen-like states, other vibrations, Auger capture and light, so a real one can be far larger. The carrier is taken to be in its band, though many oxides trap holes by themselves. A host's atom between the sites, with an empty site beside it, has sometimes just swung aside by about 1 Å, with its bonds whole. A small v is a vacancy.", "notes_with_values_in_HSE06_unless_they_name_another_method": ["Some of these results are doubtful; see the notes after them."], "band_gap_eV": {"HSE06": 5.3, "DD-r²SCAN": 5.59, "HISS": 6.02, "r²SCAN": 4.36}, "level_above_valence_band_eV": {"HSE06": 0.31, "DD-r²SCAN": 0.19, "HISS": 0.16, "r²SCAN": -0.05}, "distance_between_the_minima_u½Å": {"HSE06": 0.37, "DD-r²SCAN": 0.37, "HISS": 0.39, "r²SCAN": 0.35}, "longest_move_of_an_atom_Å": {"HSE06": 0.04, "DD-r²SCAN": 0.04, "HISS": 0.04, "r²SCAN": 0.04}, "states": [{"charge": 2, "net_spin_μB": 0, "structure_in_HSE06": "One O lies on a 4-fold site of C, with 3 C at 1.54 Å. A 4-fold site of C is empty, 1.70 Å from the O.", "relaxation_energy_eV": {"HSE06": 0.12, "DD-r²SCAN": 0.12, "HISS": 0.13, "r²SCAN": 0.11}, "phonon_energy_meV": {"HSE06": 84, "DD-r²SCAN": 86, "HISS": 83, "r²SCAN": 85}, "Huang_Rhys_factor": {"HSE06": 1.4, "DD-r²SCAN": 1.4, "HISS": 1.5, "r²SCAN": 1.3}}, {"charge": 1, "net_spin_μB": 1, "structure_in_HSE06": "One O lies on a 4-fold site of C, with 3 C at 1.54 Å. A 4-fold site of C is empty, 1.69 Å from the O.", "relaxation_energy_eV": {"HSE06": 0.12, "DD-r²SCAN": 0.13, "HISS": 0.14, "r²SCAN": 0.11}, "phonon_energy_meV": {"HSE06": 87, "DD-r²SCAN": 89, "HISS": 87, "r²SCAN": 88}, "Huang_Rhys_factor": {"HSE06": 1.4, "DD-r²SCAN": 1.4, "HISS": 1.6, "r²SCAN": 1.3}}], "electron_capture": {"reaction": "O_C–v_C(+2) + e⁻ → O_C–v_C(+1)", "centre": "attractive", "energy_released_eV": {"HSE06": 4.98, "DD-r²SCAN": 5.4, "HISS": 5.86, "r²SCAN": 4.41}, "barrier_on_the_curves_eV": {"HSE06": "over 2.5", "DD-r²SCAN": "over 2.5", "HISS": "over 2.5", "r²SCAN": "over 2.5"}, "Marcus's_barrier_eV": {"HSE06": "over 2.5", "DD-r²SCAN": "over 2.5", "HISS": "over 2.5", "r²SCAN": "over 2.5"}, "emitted_light_eV": {"HSE06": 4.86, "DD-r²SCAN": 5.27, "HISS": 5.72, "r²SCAN": 4.29}, "its_width_at_0_K_eV": {"HSE06": 0.24, "DD-r²SCAN": 0.25, "HISS": 0.26, "r²SCAN": 0.24}, "absorbed_light_that_frees_the_carrier_eV": {"HSE06": 5.1, "DD-r²SCAN": 5.52, "HISS": 5.99}, "doubts_on_the_cross_section": "In HSE06 the capture releases over three times its relaxation energy, where one vibration gives far too little, and other routes usually take over. An attractive centre often captures much faster through its hydrogen-like states.", "direct_multiphonon_cross_section_at_300_K_cm²": {"HSE06": "under 1e-24", "DD-r²SCAN": "under 1e-24", "HISS": "under 1e-24", "r²SCAN": "under 1e-24"}, "in_HSE06": {"coupling_eV_per_u½Å": 0.016, "coupling_taken_at": "O_C–v_C(+1)", "Sommerfeld_factor_at_300_K": 34.0}}, "hole_capture": {"reaction": "O_C–v_C(+1) + h⁺ → O_C–v_C(+2)", "centre": "repulsive", "energy_released_eV": {"HSE06": 0.31, "DD-r²SCAN": 0.19, "HISS": 0.16, "r²SCAN": -0.05}, "barrier_on_the_curves_eV": {"HSE06": 0.09, "DD-r²SCAN": 0.01, "HISS": 0.0, "r²SCAN": 0.06}, "Marcus's_barrier_eV": {"HSE06": 0.08, "DD-r²SCAN": 0.01, "HISS": 0.0, "r²SCAN": 0.06}, "emitted_light_eV": {"HSE06": 0.2, "DD-r²SCAN": 0.07}, "absorbed_light_that_frees_the_carrier_eV": {"HSE06": 0.43, "DD-r²SCAN": 0.32, "HISS": 0.3, "r²SCAN": 0.07}, "direct_multiphonon_cross_section_at_300_K_cm²": {"HSE06": 2.4e-19, "DD-r²SCAN": 4.2e-19, "HISS": 4.7e-19}, "its_range_among_the_hybrids_in_decades": 0.3, "in_HSE06": {"coupling_eV_per_u½Å": 0.033, "coupling_taken_at": "O_C–v_C(+2)", "Sommerfeld_factor_at_300_K": 0.00097, "coefficient_at_300_K_cm³_per_s": 3.6e-12, "cross_section_cm²": {"150 K": 2.8e-20, "450 K": 6.6e-19}, "its_activation_energy_near_300_K_eV": 0.07}}, "agreement_between_methods": {"the_level_lies": {"in the gap's lower half": "HSE06, DD-r²SCAN and HISS", "outside the gap": "r²SCAN"}, "the_lower_barrier_on_the_curves_is": {"the hole's": "HSE06, DD-r²SCAN, HISS and r²SCAN"}, "the_electron's_capture_is": {"inverted": "HSE06, DD-r²SCAN, HISS and r²SCAN"}, "the_hole's_capture_is": {"inverted": "HSE06, DD-r²SCAN and HISS", "not inverted": "r²SCAN"}, "range_of_λ_among_the_hybrids_as_percent_of_its_mean": 10}, "atoms_in_HSE06": {"orbital_that_takes_the_carrier": "By Löwdin's projections at x = 0.5 and one k-point, which can make like atoms differ, it has 34% on C6 (mostly p) and 34% on C5 (mostly p), and 8% on the half of the atoms that is furthest from the defect.", "bonds_and_near_distances_that_change_most_Å_from_+2_to_+1": ["C5–C6 2.688 → 2.746", "C4–O1 2.762 → 2.730", "C10–C16 1.581 → 1.552", "C9–C14 1.581 → 1.552", "C5–C4 2.687 → 2.663", "C8–C15 1.581 → 1.564", "C13–C7 1.581 → 1.564", "C18–C12 1.566 → 1.551", "C11–C17 1.566 → 1.551"], "shortest_distances_between_a_vacancy's_neighbours_Å": ["C–C 2.69 → 2.66 (2.52 in the perfect crystal)", "C–C 2.69 → 2.66 (2.52 in the perfect crystal)", "C–C 2.69 → 2.75 (2.52 in the perfect crystal)", "C–O 2.76 → 2.73 (2.52 in the perfect crystal)", "C–O 2.76 → 2.75 (2.52 in the perfect crystal)", "C–O 2.76 → 2.75 (2.52 in the perfect crystal)"], "columns": "atom | place at x = 0, in Å from the defect's middle | move to x = 1, in Å | moments at x = 0 and 1, in μB", "nearest_atoms": ["O1 | -0.49 0.49 -0.49 | 0.00 -0.01 0.00 | 0.00 0.01", "C1 | -1.33 -0.48 -1.33 | 0.01 0.00 0.01 | 0.00 0.00", "C2 | -1.33 1.33 0.48 | 0.00 -0.01 0.01 | 0.00 0.00", "C3 | 0.48 1.33 -1.33 | 0.01 -0.01 0.00 | 0.00 0.00", "C4 | 1.46 0.44 1.46 | -0.02 -0.02 -0.02 | 0.00 -0.34", "C5 | 1.46 -1.46 -0.44 | 0.02 0.02 -0.02 | 0.00 0.48", "C6 | -0.44 -1.46 1.46 | -0.02 0.02 0.02 | 0.00 0.48", "C7 | 0.48 -2.25 -1.26 | 0.01 0.00 -0.01 | 0.00 0.03", "C8 | -1.26 -2.25 0.48 | -0.01 0.00 0.01 | 0.00 0.03", "C9 | 2.25 -0.48 -1.26 | 0.03 -0.01 -0.03 | 0.00 0.03", "C10 | -1.26 -0.48 2.25 | -0.03 -0.01 0.03 | 0.00 0.03", "C11 | 2.27 -2.27 0.50 | 0.01 0.00 -0.01 | 0.00 0.03", "C12 | 0.50 -2.27 2.27 | -0.01 0.00 0.01 | 0.00 0.03", "C13 | 1.39 -3.16 -2.18 | -0.01 0.00 0.00 | 0.00 0.03", "C14 | 3.16 -1.39 -2.18 | 0.01 0.01 -0.01 | 0.00 0.03", "C15 | -2.18 -3.16 1.39 | 0.00 0.00 -0.01 | 0.00 0.03", "C16 | -2.18 -1.39 3.16 | -0.01 0.01 0.01 | 0.00 0.03", "C17 | 3.17 -3.17 -0.40 | 0.00 0.00 0.01 | 0.00 0.03", "C18 | -0.40 -3.17 3.17 | 0.01 0.00 0.00 | 0.00 0.03"]}, "curves_in_HSE06": {"columns": "x | Q in u½Å | the cell's energy in eV above its own minimum, of O_C–v_C(+2) | of O_C–v_C(+1). Brackets mark a point that the curve leaves out, as one charge's electrons are changing their state there or before it, and a dash one that wasn't obtained.", "points": ["-4.92 | -1.80 | 2.592 | 3.984", "-3.57 | -1.31 | 1.393 | 2.422", "-2.32 | -0.85 | 0.594 | 1.292", "-1.11 | -0.41 | 0.137 | 0.529", "0.00 | 0.00 | 0.000 | 0.121", "0.25 | 0.09 | 0.007 | 0.068", "0.50 | 0.18 | 0.029 | 0.030", "0.75 | 0.28 | 0.065 | 0.008", "1.00 | 0.37 | 0.116 | 0.000", "2.07 | 0.76 | 0.503 | 0.142", "3.19 | 1.17 | 1.211 | 0.605", "4.32 | 1.58 | 2.246 | 1.406", "5.49 | 2.01 | 3.674 | 2.606"]}, "host_crystal": {"primitive_cell_Å": ["0.0000 1.7799 -1.7799", "-1.7799 -1.7799 0.0000", "0.0000 1.7799 1.7799"], "supercell_matrix": [[-3, 0, 3], [-3, 0, -3], [-3, -6, -3]], "nearest_image_Å": 10.7, "means_over_directions_in_r²SCAN": {"optical_permittivity": 5.78, "static_permittivity": 5.78}, "masses_of_one_band_and_valley_in_HSE06": {"electron": {"density_of_states": 0.48, "harmonic_mean": 0.37}, "hole": {"density_of_states": 0.61, "harmonic_mean": 0.33}}}, "notes_on_the_results": {"notes_with_values_in_HSE06_unless_they_name_another_method": ["O_C–v_C(+1) has opposed moments, and may be a broken-symmetry stand-in for its true spin state.", "In r²SCAN the level lies outside the gap, so one of the two charges would give up its carrier to a band."]}, "run_times": ["HSE06 relaxation and search for lower electronic states in our DFT code, 3 runs (215 atoms): 26 to 40 s each on one H100.", "HSE06 in our DFT code: both charges' relaxations, the points of both curves, and the searches for lower electronic states (215 atoms): 312 s on one H100.", "HSE06 relaxation of the perfect supercell, and band edges in the primitive cell, in our DFT code (216 atoms): 13 s on one H100.", "HSE06 electron–phonon couplings with the band edges in our DFT code (215 atoms): 144 s on one H100.", "DD-r²SCAN in our DFT code: both charges' relaxations, the points of both curves, and the searches for lower electronic states (215 atoms): 342 s on one H100.", "DD-r²SCAN relaxation of the perfect supercell, and band edges in the primitive cell, in our DFT code (216 atoms): 15 s on one H100.", "HISS in our DFT code: both charges' relaxations, the points of both curves, and the searches for lower electronic states (215 atoms): 384 s on one H100.", "HISS relaxation of the perfect supercell, and band edges in the primitive cell, in our DFT code (216 atoms): 24 s on one H100.", "r²SCAN in our DFT code: both charges' relaxations, the points of both curves, and the searches for lower electronic states (215 atoms): 1,330 s on 32 vCPUs (Intel Xeon 6975P-C).", "r²SCAN relaxation of the perfect supercell, and band edges in the primitive cell, in our DFT code (216 atoms): 38 s on 32 vCPUs (Intel Xeon)."]}